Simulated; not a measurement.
{"formula": "Ag6MgBr8", "space_group": "Fm-3m", "property": "electric field gradients and quadrupole couplings", "method": {"name": "r²SCAN+rVV10", "program": "dft", "known_error": "In our tests on 74 crystals, 83 quadrupole couplings of various elements lay typically 10% from the measured ones, and within 25% four times in five, though small ones can be far off."}, "notes": ["The gradients are for atoms at rest. Vzz is the tensor's principal value of largest size. A coupling is the size of eQVzz/h, for the isotope's tabulated quadrupole moment Q (Stone, IAEA, INDC(NDS)-0833, 2021). A site's number counts its element's sites in the structure's order.", "The remaining notes are on the crystal's structure and ground state.", "r²SCAN+rVV10 puts Cu's and Ag's filled d levels too high, so such a compound's gap is typically 1 to 2 eV too narrow, and can close."], "caution": "Some of these results are doubtful; see the notes after them.", "values": {"sites": {"Ag": {"Vzz_1e21_V_per_m2": 0.65, "asymmetry": 0.85}, "Mg": {"Vzz_1e21_V_per_m2": 0.0}, "Br1": {"Vzz_1e21_V_per_m2": 0.0}, "Br2": {"Vzz_1e21_V_per_m2": -4.51, "asymmetry": 0.0, "Vzz_axis": "along ⟨100⟩ (towards a neighbouring Mg)", "isotope": "79Br", "quadrupole_coupling_size_MHz": 33.7, "highest_NQR_line_MHz": 16.8}}}, "structure": {"cell": {"a": 11.424}, "sites": [["Ag", "24d", 0, 0.25, 0.25], ["Mg", "4a", 0, 0, 0], ["Br", "8c", 0.25, 0.25, 0.25], ["Br", "24e", 0.2369, 0, 0]], "relaxed_in": "r²SCAN+rVV10", "starting_structure": "a calculated one, made by putting other elements into a structure from the Materials Project or the Crystallography Open Database and relaxing it with the learned potential PET-OMat"}, "ground_state": {"method": "r²SCAN+rVV10", "program": "dft", "energy_above_hull_meV_per_atom": 11, "magnetic_order": "none"}, "notes_on_the_results": {"notes": ["By Löwdin's projections, Br2's p orbital along the axis of Vzz holds 1.90 electrons, and the two across it 1.85 each on average. These counts move charge from anions to cations, so they compare only between sites with like neighbours, and to about 0.03 electron. In our tests an imbalance of under 0.2 electron followed the gradient poorly.", "Where the asymmetry is near 1, Vzz's sign and axis say little."]}, "run_times": {"this_property": ["r²SCAN+rVV10 single point with electric field gradients (15 atoms, 5×5×5 k-mesh): 27 s on 4 vCPUs (Intel Xeon).", "r²SCAN+rVV10 single point (15 atoms, 5×5×5 k-mesh): 36 s on 4 vCPUs (Intel Xeon).", "Together these used 4.2 vCPU-minutes."]}}